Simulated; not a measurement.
{"property": "adsorption energy", "adsorbate": "NbCl5", "adsorbate_name": "niobium pentachloride", "adsorbate_formula": "Cl5Nb", "surface": "bare Ru(0001)", "series": ["Adsorption of the compounds MCl5 on bare Ru(0001), changing the central atom M", "Adsorption of NbCl5 on the close-packed faces of bare metals, changing the metal", "Adsorption of NbCl5 on the metals, nitrides and oxides that meet in selective deposition, changing the surface", "Adsorption of NbCl5 on Ru(0001), changing how the surface is ended"], "definition": "The energy of the slab with one adsorbate, less those of the relaxed clean slab and the free adsorbate, so that a negative one means binding. It has no zero-point, thermal or spin–orbit term.", "method": "Plane-wave PAW DFT, with a dipole correction and Gaussian smearing of 0.2 eV, extrapolated to none. r²SCAN+rVV10 relaxed the slabs at a cutoff of 570 eV with a shifted 2×2 mesh, and their energies are single points with a shifted 3×3 mesh. rev-vdW-DF2 and vdW-DF2 each relaxed the lowest structure and its references again, with no search of its own (so a looser form may be lower in it) and with the slab scaled to its own lattice, at 510 eV (570 for vdW-DF2). The free adsorbate is in a box, at Γ with 0.01 eV of smearing. The DFT code's cutoffs are the middle of a smooth edge, and its single points have its search for lower electronic states. The slab's runs have no spin, and that with the adsorbate was tested for a magnetic state.", "slab": "The slab was cut from the bulk crystal, with 4 atomic layers. The lowest 2 are held at the bulk's places. Its cell has 64 Ru, and one adsorbate on one side, which is 0.99 per nm².", "search": "The learned potential PET-MAD with D3 and another learned potential proposed poses from 208 starts and 48 further moves. DFT took a few steps in 10 trials, and went on to relax 4. The search was for the whole molecule, and didn't look for its reactions, whose products may lie much lower. Starts were put in contact, so a barrier may lie between the gas and a structure here.", "known_errors": "Against 16 measured energies of NH₃ and small organic molecules on Cu, Ag, Au and Pt, r²SCAN+rVV10 failed our check. It missed them by 0.22 eV on average (31% of their mean), always binding too strongly, and changes between like cases by 0.22 eV (42%). The other methods' errors in the energies were 11% in rev-vdW-DF2, 34% in vdW-DF2 and 55% in RPBE (4 cases). None of those adsorbates had Cl or Nb. Against the RPA on its own structures, on Cu, Ru, Mo and TiN, r²SCAN+rVV10 bound molecules more strongly by 0.42 eV on average (44%, in 38 cases), and atoms and radicals by 0.45 eV (12%, in 17). rev-vdW-DF2 did so by 21% and 13%. In 70 random cases, two searches that were at least as thorough as this one differed by over 0.05 eV in five (by up to 1.2 eV, or about 50%), and in a sixth only one of them found a minimum with the molecule whole. So a lower structure is missed in a few per cent or more. In 25 cases, 1.3 to 2 times the area moved the energy by 0.02 eV on average (1%), and 0.19 at most. On ten metallic faces two more held layers moved CO's and O's energies by 0.06 eV on average (2%), and by 0.13 at most.", "adsorption_energy_eV": {"r²SCAN+rVV10": -4.63, "rev-vdW-DF2": -4.09, "vdW-DF2": -2.56}, "agreement": "The 3 functionals agree on the sign. They span 2.07 eV, or 45% of r²SCAN+rVV10's value.", "log10_of_the_desorption_rate_per_s": {"about": "Only an estimate, which takes the binding energy for the barrier. Its prefactor of 1e16 per second is assumed, and could be off by two or three powers of ten. Each 0.1 eV of error in the energy is about another, and r²SCAN+rVV10 mostly binds too strongly, so the true rate is probably higher, and may lie outside the range. A reaction may come first.", "150 °C": {"r²SCAN+rVV10": -39, "range_over_the_functionals": [-39, -14]}, "300 °C": {"r²SCAN+rVV10": -25, "range_over_the_functionals": [-25, -7]}}, "in_r²SCAN+rVV10": {"geometry": {"about": "A bond here is a distance within 0.4 Å of the sum of two covalent radii, or 0.3 Å with H.", "binding": "Its Nb is bonded to 3 Ru of the surface; 2 of its Cl are each bonded to 1 Ru of the surface; 2 of its Cl are each bonded to 2 Ru of the surface.", "bonds_to_the_surface": {"adsorbate Nb (which had bonds to 5 Cl) to surface Ru": {"ang": [2.47, 2.94, 2.95], "bond_index_ICOBI": [0.93, 0.29, 0.28]}, "adsorbate Cl (which had bonds to 1 Nb) to surface Ru": {"ang": [2.42, 2.42, 2.49, 2.49, 2.54, 2.54], "bond_index_ICOBI": [0.31, 0.31, 0.26, 0.26, 0.24, 0.24]}}, "height_of_its_lowest_Cl_over_the_outermost_Ru_ang": 2.14, "its_most_changed_bonds_free_and_adsorbed_ang": {"Nb–Cl": [[2.272, 2.642], [2.324, 2.643], [2.273, 2.411], [2.272, 2.369]]}, "largest_move_in_the_slab_but_for_H_ang": {"Ru": 0.1}, "shortest_distance_to_its_periodic_images_ang": 6.09}, "parts_of_the_energy_eV": {"straining_the_slab": 0.3, "straining_the_adsorbate": 2.68, "between_its_periodic_images_without_the_slab": -0.01, "joining_the_two_in_those_shapes": -7.6}, "rVV10's_term_within_the_whole_eV": -0.96, "bader_charges_e": {"net_on_the_adsorbate's_atoms": -0.81, "at_its_closest_bonds_before_and_after": {"adsorbate Nb (which had bonds to 5 Cl)": [2.41, 1.89], "adsorbate Cl (which had bonds to 1 Nb)": [-0.47, -0.53], "surface Ru": [-0.06, -0.15]}}, "dipole_of_the_free_adsorbate_debye": 0.01, "work_function_clean_and_covered_eV": [5.15, 5.58], "d_band_centre_of_the_clean_site_from_the_fermi_level_eV": {"Ru": -1.59}, "vibrations": {"about": "Harmonic and unscaled. The slab is fixed but for atoms bonded to the adsorbate (unless 6.5 or more times as heavy as their partner), so some modes are partly the slab's. The zero-point change is with all of it fixed. The adsorbed list has only modes with over 12% of their kinetic energy on the adsorbate. Modes against the surface are rough, and those under 100 cm⁻¹ aren't listed.", "free_per_cm": [433, 431, 396, 392, 320, 182, 182, 176, 147, 147], "adsorbed_per_cm": [353, 305, 300, 258, 254, 251, 242, 241, 212, 178, 177, 173, 173, 161, 148, 132, 122, 119, 113, 112], "change_of_zero_point_energy_on_adsorption_eV": 0.01}, "other_relaxed_structures": [{"binding": "Its Nb is bonded to 3 Ru of the surface; 1 of its Cl is bonded to 1 Ru of the surface; 2 of its Cl are each bonded to 2 Ru of the surface; 1 of its Cl is bonded to 3 Ru of the surface.", "closest_bonds": ["adsorbate Nb (which had bonds to 5 Cl) to surface Ru, 2.48 Å", "adsorbate Nb (which had bonds to 5 Cl) to surface Ru, 2.60 Å"], "energy_from_the_same_zero_eV": -4.62}, {"binding": "Its Nb is bonded to 3 Ru of the surface; 3 of its Cl are each bonded to 1 Ru of the surface; 1 of its Cl is bonded to 3 Ru of the surface.", "closest_bonds": ["adsorbate Nb (which had bonds to 5 Cl) to surface Ru, 2.51 Å", "adsorbate Nb (which had bonds to 5 Cl) to surface Ru, 2.63 Å"], "energy_from_the_same_zero_eV": -4.55}, {"binding": "Its Nb is bonded to 3 Ru of the surface; 2 of its Cl are each bonded to 1 Ru of the surface; 2 of its Cl are each bonded to 2 Ru of the surface.", "closest_bonds": ["adsorbate Nb (which had bonds to 5 Cl) to surface Ru, 2.44 Å", "adsorbate Nb (which had bonds to 5 Cl) to surface Ru, 2.96 Å"], "energy_from_the_same_zero_eV": -4.52}], "structure": {"about": "In Å, from the slab's nearest atom, with z along the outward normal.", "cell_ang": [[10.788, 0.0, 0.0], [-5.394, 9.343, 0.0], [0.0, 0.0, 27.0]], "adsorbate": ["Nb -0.61 1.94 2.13", "Cl -0.05 -0.39 2.39", "Cl -1.12 2.23 4.43", "Cl -1.31 4.49 2.05", "Cl -3.17 1.27 2.05", "Cl 1.69 2.61 2.39"], "nearest_atoms_of_the_slab": ["Ru 0.00 0.00 0.00", "Ru 1.37 2.37 0.00", "Ru -1.39 2.38 -0.17", "Ru -0.05 4.76 -0.07", "Ru -2.77 0.04 -0.07", "Ru -4.07 2.34 -0.07", "Ru -2.69 4.73 -0.07", "Ru -1.38 7.08 -0.10", "Ru -5.45 0.03 -0.10", "Ru 2.70 4.73 -0.10", "Ru -1.38 -2.33 -0.10", "Ru 4.04 2.38 -0.10", "Ru 1.33 -2.31 -0.10", "Ru 2.70 0.02 -0.11"]}}, "as_the_other_functionals_relaxed_it": {"rev-vdW-DF2": {"lattice_longer_by_percent": 0.5, "bond_from_its_Nb_to_Ru_ang": 2.48}, "vdW-DF2": {"lattice_longer_by_percent": 3.6, "bond_from_its_Nb_to_Ru_ang": 2.54}}, "orbital_levels_from_the_vacuum_eV": {"about": "An empty level within 1.2 eV of the vacuum is left out.", "r²SCAN+rVV10": {"free_adsorbate": {"highest_filled": -8.13, "lowest_empty": -4.95}}}, "runs_below": "They are those on the slab with its adsorbate, and any that ran out of memory. The references' had like inputs, and are left out with their warnings. The first steps were stopped after six on purpose, which the DFT code can call a failure.", "run_times": ["relaxations with a learned potential, and not DFT (70 atoms): 32 s on one shared H100.", "search for poses with the learned potential PET-MAD-S 1.6.0 and D3 (70 atoms): 550 s on 16 vCPUs (Intel Xeon).", "r²SCAN+rVV10 first steps from several poses in the DFT code, 3 runs (70 atoms): 382 to 631 s each on 8 vCPUs (AMD EPYC).", "r²SCAN+rVV10 relaxation, 3 runs (70 atoms): 89 to 234 s each on 8 vCPUs (AMD EPYC).", "r²SCAN+rVV10 forces at displaced structures, for vibrations, in the DFT code (70 atoms): 4,627 s on 8 vCPUs (AMD EPYC).", "r²SCAN+rVV10 single point (70 atoms): 941 s on 16 vCPUs (AMD EPYC).", "r²SCAN+rVV10 single point, 3 runs (70 atoms): 309 to 813 s each on 8 vCPUs (AMD EPYC, Intel Xeon).", "rev-vdW-DF2 relaxation (70 atoms): 150 s on 8 vCPUs (Intel Xeon).", "rev-vdW-DF2 single point (70 atoms): 117 s on 8 vCPUs (Intel Xeon).", "vdW-DF2 relaxation (70 atoms): 431 s on 8 vCPUs (Intel Xeon).", "vdW-DF2 single point (70 atoms): 90 s on 8 vCPUs (AMD EPYC)."]}